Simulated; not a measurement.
{"pair": "Xe–Hf", "atomic_numbers": [54, 72], "series": ["Short-range repulsion between Xe and another atom", "Short-range repulsion between Hf and another atom"], "about": "The energy of two neutral atoms as they're pushed together, over that of the separate atoms in the same method. It sets how an ion scatters and slows in plasma etching, sputtering and implantation. Each value is that of the lowest electronic state found with the nuclei at rest. A real collision can be too fast to stay in that state, and can eject electrons, and in a solid the neighbours change the last few eV.", "method": "All-electron calculations in PySCF, spin-unrestricted, with scalar relativity (spin-free X2C), Gaussian nuclei, density fitting and no spin–orbit coupling. The basis is Dyall's uncontracted all-electron triple-zeta one, to which we added even-tempered diffuse functions, and d and f functions in its gaps. It has no counterpoise correction. Of the functionals, r²SCAN is the main one, and only ωB97M-V has a term for dispersion.", "search": "At each distance r²SCAN searched the spins and the numbers of filled σ, π, δ and φ orbitals, in the like double-zeta basis, with real orbitals and the symmetry C2v. It moved one electron at a time, tried the neighbouring distances' configurations and orbitals, and tried opposite spins on the two atoms. The other methods ranked up to twelve of its configurations within 2 eV of its lowest, in that basis. Its own lowest few and each of theirs were then run in the triple-zeta basis, where each method gives its lowest. They all start from r²SCAN's orbitals, so they can miss a state that it puts higher or lacks, as where Hartree–Fock would part the two spins further, or slide into another of the same symmetry. No solution's stability was tested, so one may be a saddle point, and too high. For each free atom, up to eight within 2 eV were run in every method. A d-block atom was also run from every high-spin filling of its s and d orbitals, and of their hybrids. Under about 100 eV, Hartree–Fock then made a like search of its own for the pair, and gives the lower of its two results. MP2 and CCSD(T) weren't run on that search's states.", "correlated_methods": "CCSD(T) is unrestricted MP2 in the triple-zeta basis, plus the difference between CCSD(T) and MP2 in the double-zeta one, without its highest empty orbitals. For the pair it's the lowest over the configurations that are lowest in r²SCAN, ωB97M-V or MP2. A run with an amplitude over 0.6 has broken down, and isn't counted, for the pair or for an atom. CCSD(T) also needs the same Hartree–Fock determinant in both bases. So under 100 eV it isn't given where a jump in the difference between their MP2 correlation energies suggests otherwise, as at about 0.2% of points. MP2 and CCSD(T) correlate the outer 32 of the 126 electrons, and are given only at distances where a gap still lies between those and the rest. In MP2 tests of four heavy pairs that freeze shallow shells, that raised the repulsion by up to 4% at 20 to 110 eV, and by up to 16% at a few eV.", "formulas": "ZBL, Kr–C and Molière aren't calculations of this pair. They're the general screened Coulomb formulas that simulators of sputtering and implantation use, with the last two on Firsov's screening length, as in SDTrimSP's manual (Mutzke et al., report IPP 2019-02).", "numerical_checks": "A sample of 89 pairs was searched again, about twice as widely. Atoms with open d shells are the hardest to search, and there is one such atom in 39 of those pairs, and two in 14. Of the sample's 1845 distances, the second search was over 0.05 eV lower at 5 (at worst by 0.08 eV, for Mg–La at 2.2 Å, or 4% of its energy of 2.11 eV), and the first at 4 (at worst by 0.12 eV, for Br–Zr at 2 Å, or 7.1% of its energy of -1.67 eV). At 24 test geometries of 12 pairs, a much finer grid, exact integrals on the same density, and dropping fewer nearly dependent functions each moved r²SCAN's repulsion by at most 0.004 eV, and at most 0.7%.", "lab_check": "This sort of pair hasn't been checked against measurements, which we have only for pairs of noble gases. Pairs of noble gases missed our check against 26 curves of 14 pairs, which were fitted to the scattering of fast beams between 1954 and 1974, and mostly come from one review (Leonas, Sov. Phys. Usp. 15, 266 (1973)). At the middles of those curves, from 0.4 to 78 eV, r²SCAN's closest approach is off by a mean 5.4% (the mark was 5%, the signed mean is +3.7% and the worst 13%), CCSD(T)'s by 5.4% and the ZBL formula's by 9.7%. In its changes between pairs, of a mean 0.61 Å, r²SCAN is off by 21% (the mark was a third), with the right sign in 219 of the 222 over 0.1 Å.", "doubts": ["All the methods lack spin–orbit coupling, which is strong in Hf. In rough tests of six pairs with W, Pt, Pb or Bi (smeared r²SCAN without spin, in the double-zeta basis), it raised the repulsion by 8 to 48% at 2 to 5 eV, and moved it by up to 5% near 35 eV, and by at most 0.6% over 200 eV. So the last few eV are probably too low, and the free atom's spin needn't be the real one's."], "free_atoms_in_r²SCAN": {"Xe": {"spin": 0, "highest_filled_level_eV": -8.59}, "Hf": {"spin": 2, "highest_filled_level_eV": -3.78}}, "energies_eV": [{"distance_Å": 0.4, "r²SCAN": 8379.6, "LDA": 8359.7, "PBE0": 8374.6, "ωB97M-V": 8380.0, "Hartree–Fock": 8385.6, "MP2": 8388.9, "CCSD(T)": 8388.8, "ZBL": 9333.8, "Kr–C": 8136.7, "Molière": 9862.9}, {"distance_Å": 0.45, "r²SCAN": 5775.1, "LDA": 5759.5, "PBE0": 5772.1, "ωB97M-V": 5776.7, "Hartree–Fock": 5781.9, "MP2": 5785.4, "ZBL": 6573.1, "Kr–C": 5657.6, "Molière": 7124.6}, {"distance_Å": 0.5, "r²SCAN": 4114.7, "LDA": 4102.1, "PBE0": 4112.7, "ωB97M-V": 4116.6, "Hartree–Fock": 4121.1, "ZBL": 4735.5, "Kr–C": 4023.5, "Molière": 5224.0}, {"distance_Å": 0.6, "r²SCAN": 2245.0, "LDA": 2235.1, "PBE0": 2244.2, "ωB97M-V": 2247.3, "Hartree–Fock": 2253.9, "ZBL": 2591.0, "Kr–C": 2146.0, "Molière": 2899.6}, {"distance_Å": 0.7, "r²SCAN": 1282.0, "LDA": 1274.0, "PBE0": 1282.1, "ωB97M-V": 1284.6, "Hartree–Fock": 1292.9, "ZBL": 1494.6, "Kr–C": 1207.0, "Molière": 1658.5}, {"distance_Å": 0.8, "r²SCAN": 760.6, "LDA": 754.0, "PBE0": 761.1, "ωB97M-V": 763.0, "Hartree–Fock": 771.3, "MP2": 764.7, "CCSD(T)": 767.8, "ZBL": 897.0, "Kr–C": 704.8, "Molière": 968.9}, {"distance_Å": 0.9, "r²SCAN": 474.0, "LDA": 468.3, "PBE0": 474.6, "ωB97M-V": 476.2, "Hartree–Fock": 484.0, "MP2": 476.6, "CCSD(T)": 479.5, "ZBL": 555.7, "Kr–C": 422.8, "Molière": 575.1}, {"distance_Å": 1.0, "r²SCAN": 307.4, "LDA": 302.3, "PBE0": 307.9, "ωB97M-V": 309.3, "Hartree–Fock": 316.7, "MP2": 309.3, "CCSD(T)": 311.8, "ZBL": 353.6, "Kr–C": 258.6, "Molière": 345.6}, {"distance_Å": 1.1, "r²SCAN": 204.0, "LDA": 199.5, "PBE0": 204.5, "ωB97M-V": 205.7, "Hartree–Fock": 212.7, "MP2": 205.3, "CCSD(T)": 207.7, "ZBL": 230.4, "Kr–C": 160.5, "Molière": 209.8}, {"distance_Å": 1.2, "r²SCAN": 138.0, "LDA": 134.1, "PBE0": 138.4, "ωB97M-V": 139.6, "Hartree–Fock": 145.9, "MP2": 138.6, "CCSD(T)": 140.9, "ZBL": 153.3, "Kr–C": 100.8, "Molière": 128.4}, {"distance_Å": 1.3, "r²SCAN": 95.46, "LDA": 92.36, "PBE0": 96.04, "ωB97M-V": 97.12, "Hartree–Fock": 101.6, "MP2": 95.98, "CCSD(T)": 97.96, "ZBL": 104.0, "Kr–C": 63.79, "Molière": 79.18}, {"distance_Å": 1.4, "r²SCAN": 66.41, "LDA": 63.71, "PBE0": 66.79, "ωB97M-V": 67.74, "Hartree–Fock": 71.46, "MP2": 66.92, "CCSD(T)": 68.49, "ZBL": 71.8, "Kr–C": 40.67, "Molière": 49.1}, {"distance_Å": 1.5, "r²SCAN": 46.04, "LDA": 43.71, "PBE0": 46.43, "ωB97M-V": 47.16, "Hartree–Fock": 50.81, "MP2": 46.34, "CCSD(T)": 47.72, "ZBL": 50.35, "Kr–C": 26.08, "Molière": 30.6}, {"distance_Å": 1.6, "r²SCAN": 32.18, "LDA": 30.16, "PBE0": 32.52, "ωB97M-V": 33.13, "Hartree–Fock": 36.48, "MP2": 32.38, "CCSD(T)": 33.57, "ZBL": 35.8, "Kr–C": 16.81, "Molière": 19.16}, {"distance_Å": 1.8, "r²SCAN": 15.94, "LDA": 14.42, "PBE0": 16.12, "ωB97M-V": 16.6, "Hartree–Fock": 19.09, "MP2": 16.14, "CCSD(T)": 16.9, "ZBL": 18.77, "Kr–C": 7.065, "Molière": 7.594}, {"distance_Å": 2.0, "r²SCAN": 7.821, "LDA": 6.678, "PBE0": 7.96, "ωB97M-V": 8.309, "Hartree–Fock": 10.17, "MP2": 7.957, "CCSD(T)": 8.457, "ZBL": 10.22, "Kr–C": 3.008, "Molière": 3.048}, {"distance_Å": 2.2, "r²SCAN": 3.855, "LDA": 2.901, "PBE0": 3.894, "ωB97M-V": 4.131, "Hartree–Fock": 5.557, "MP2": 3.986, "CCSD(T)": 4.25, "ZBL": 5.728, "Kr–C": 1.294, "Molière": 1.236}, {"distance_Å": 2.4, "r²SCAN": 1.931, "LDA": 1.121, "PBE0": 1.887, "ωB97M-V": 2.035, "Hartree–Fock": 3.143, "MP2": 1.956, "CCSD(T)": 2.107, "ZBL": 3.279, "Kr–C": 0.561, "Molière": 0.505}, {"distance_Å": 2.6, "r²SCAN": 0.951, "LDA": 0.332, "PBE0": 0.933, "ωB97M-V": 1.017, "Hartree–Fock": 1.887, "MP2": 0.977, "CCSD(T)": 1.067, "ZBL": 1.907, "Kr–C": 0.245, "Molière": 0.208}, {"distance_Å": 2.8, "r²SCAN": 0.477, "LDA": 0.007, "PBE0": 0.485, "ωB97M-V": 0.527, "Hartree–Fock": 1.215, "MP2": 0.514, "CCSD(T)": 0.573, "ZBL": 1.122, "Kr–C": 0.108, "Molière": 0.086}, {"distance_Å": 3.0, "r²SCAN": 0.248, "LDA": -0.112, "PBE0": 0.273, "ωB97M-V": 0.287, "Hartree–Fock": 0.829, "MP2": 0.288, "CCSD(T)": 0.332, "ZBL": 0.666, "Kr–C": 0.048, "Molière": 0.036}, {"distance_Å": 3.25, "r²SCAN": 0.116, "LDA": -0.143, "PBE0": 0.152, "ωB97M-V": 0.141, "Hartree–Fock": 0.535, "MP2": 0.152, "CCSD(T)": 0.186, "ZBL": 0.35, "Kr–C": 0.017, "Molière": 0.012}, {"distance_Å": 3.5, "r²SCAN": 0.061, "LDA": -0.127, "PBE0": 0.092, "ωB97M-V": 0.071, "Hartree–Fock": 0.348, "MP2": 0.077, "CCSD(T)": 0.089, "ZBL": 0.186, "Kr–C": 0.006, "Molière": 0.004}], "closest_approach": {"about": "The turning point of a head-on collision with that energy in the centre-of-mass frame, by interpolating each method's energies.", "values": [{"energy_eV": 1, "distance_Å": {"r²SCAN": 2.586, "LDA": 2.422, "PBE0": 2.58, "ωB97M-V": 2.605, "Hartree–Fock": 2.899, "MP2": 2.593, "CCSD(T)": 2.62, "ZBL": 2.844, "Kr–C": 2.261, "Molière": 2.247}, "formulas'_errors_in_%_of_r²SCAN's_distance": {"ZBL": 10.0, "Kr–C": -12.5, "Molière": -13.1}, "of_the_methods_but_Hartree–Fock": {"spread_in_%_of_r²SCAN's_distance": 7.7, "against_ZBL": "all stop the atoms closer together"}}, {"energy_eV": 3, "distance_Å": {"r²SCAN": 2.272, "LDA": 2.192, "PBE0": 2.272, "ωB97M-V": 2.29, "Hartree–Fock": 2.417, "MP2": 2.28, "CCSD(T)": 2.299, "ZBL": 2.432, "Kr–C": 2.001, "Molière": 2.004}, "formulas'_errors_in_%_of_r²SCAN's_distance": {"ZBL": 7.0, "Kr–C": -12.0, "Molière": -11.8}, "of_the_methods_but_Hartree–Fock": {"spread_in_%_of_r²SCAN's_distance": 4.7, "against_ZBL": "all stop the atoms closer together"}}, {"energy_eV": 10, "distance_Å": {"r²SCAN": 1.931, "LDA": 1.897, "PBE0": 1.936, "ωB97M-V": 1.947, "Hartree–Fock": 2.005, "MP2": 1.935, "CCSD(T)": 1.951, "ZBL": 2.007, "Kr–C": 1.719, "Molière": 1.74}, "formulas'_errors_in_%_of_r²SCAN's_distance": {"ZBL": 4.0, "Kr–C": -11.0, "Molière": -9.9}, "of_the_methods_but_Hartree–Fock": {"spread_in_%_of_r²SCAN's_distance": 2.8, "against_ZBL": "all stop the atoms closer together"}}, {"energy_eV": 30, "distance_Å": {"r²SCAN": 1.62, "LDA": 1.601, "PBE0": 1.623, "ωB97M-V": 1.628, "Hartree–Fock": 1.66, "MP2": 1.621, "CCSD(T)": 1.632, "ZBL": 1.653, "Kr–C": 1.468, "Molière": 1.504}, "formulas'_errors_in_%_of_r²SCAN's_distance": {"ZBL": 2.1, "Kr–C": -9.3, "Molière": -7.1}, "of_the_methods_but_Hartree–Fock": {"spread_in_%_of_r²SCAN's_distance": 1.9, "against_ZBL": "all stop the atoms closer together"}}, {"energy_eV": 100, "distance_Å": {"r²SCAN": 1.287, "LDA": 1.279, "PBE0": 1.289, "ωB97M-V": 1.292, "Hartree–Fock": 1.304, "MP2": 1.289, "CCSD(T)": 1.294, "ZBL": 1.31, "Kr–C": 1.202, "Molière": 1.252}, "formulas'_errors_in_%_of_r²SCAN's_distance": {"ZBL": 1.8, "Kr–C": -6.7, "Molière": -2.8}, "of_the_methods_but_Hartree–Fock": {"spread_in_%_of_r²SCAN's_distance": 1.2, "against_ZBL": "all stop the atoms closer together"}}, {"energy_eV": 300, "distance_Å": {"r²SCAN": 1.006, "LDA": 1.002, "PBE0": 1.006, "ωB97M-V": 1.007, "Hartree–Fock": 1.013, "MP2": 1.007, "CCSD(T)": 1.009, "ZBL": 1.038, "Kr–C": 0.969, "Molière": 1.028}, "formulas'_errors_in_%_of_r²SCAN's_distance": {"ZBL": 3.2, "Kr–C": -3.6, "Molière": 2.2}, "of_the_methods_but_Hartree–Fock": {"spread_in_%_of_r²SCAN's_distance": 0.7, "against_ZBL": "all stop the atoms closer together"}}, {"energy_eV": 1000, "distance_Å": {"r²SCAN": 0.747, "LDA": 0.745, "PBE0": 0.747, "ωB97M-V": 0.747, "Hartree–Fock": 0.749, "ZBL": 0.778, "Kr–C": 0.734, "Molière": 0.794}, "formulas'_errors_in_%_of_r²SCAN's_distance": {"ZBL": 4.2, "Kr–C": -1.6, "Molière": 6.4}, "of_the_methods_but_Hartree–Fock": {"spread_in_%_of_r²SCAN's_distance": 0.3, "against_ZBL": "all stop the atoms closer together"}}, {"energy_eV": 3000, "distance_Å": {"r²SCAN": 0.551, "LDA": 0.55, "PBE0": 0.551, "ωB97M-V": 0.551, "Hartree–Fock": 0.551, "ZBL": 0.575, "Kr–C": 0.545, "Molière": 0.594}, "formulas'_errors_in_%_of_r²SCAN's_distance": {"ZBL": 4.4, "Kr–C": -0.9, "Molière": 7.9}, "of_the_methods_but_Hartree–Fock": {"spread_in_%_of_r²SCAN's_distance": 0.1, "against_ZBL": "all stop the atoms closer together"}}]}, "momentum_transfer_cross_section": {"about": "The classical scattering integral of 1 − cos θ over the impact area, at that energy in the centre-of-mass frame, by our own quadrature. A calculated curve counts only where it's positive, so the pair's attraction is left out. The nuclear stopping is the energy that the moving atom loses to one at rest, integrated over the impact area, and so is that area times half its loss in a head-on collision. It's for the elements' mean masses, and leaves out electronic stopping.", "values": [{"energy_eV": 100, "area_Å²": {"r²SCAN": 6.01, "LDA": 5.93, "PBE0": 6.03, "ωB97M-V": 6.06, "Hartree–Fock": 6.19, "MP2": 6.02, "CCSD(T)": 6.08, "ZBL": 6.18, "Kr–C": 5.11, "Molière": 5.48}, "formulas'_errors_in_%_of_r²SCAN's_area": {"ZBL": 2.9, "Kr–C": -15.0, "Molière": -8.8}, "nuclear_stopping": {"Xe on Hf": {"energy_in_the_laboratory_eV": 174, "eV_Å²": {"r²SCAN": 509.0, "ZBL": 524.0}}, "Hf on Xe": {"energy_in_the_laboratory_eV": 236, "eV_Å²": {"r²SCAN": 692.0, "ZBL": 713.0}}}}, {"energy_eV": 300, "area_Å²": {"r²SCAN": 3.76, "LDA": 3.72, "PBE0": 3.76, "ωB97M-V": 3.77, "Hartree–Fock": 3.83, "MP2": 3.77, "CCSD(T)": 3.79, "ZBL": 3.94, "Kr–C": 3.41, "Molière": 3.78}, "formulas'_errors_in_%_of_r²SCAN's_area": {"ZBL": 4.9, "Kr–C": -9.3, "Molière": 0.6}, "nuclear_stopping": {"Xe on Hf": {"energy_in_the_laboratory_eV": 521, "eV_Å²": {"r²SCAN": 956.0, "ZBL": 1000.0}}, "Hf on Xe": {"energy_in_the_laboratory_eV": 708, "eV_Å²": {"r²SCAN": 1300.0, "ZBL": 1360.0}}}}, {"energy_eV": 1000, "area_Å²": {"r²SCAN": 2.11, "LDA": 2.1, "PBE0": 2.11, "ωB97M-V": 2.11, "Hartree–Fock": 2.12, "ZBL": 2.28, "Kr–C": 2.02, "Molière": 2.33}, "formulas'_errors_in_%_of_r²SCAN's_area": {"ZBL": 8.1, "Kr–C": -4.0, "Molière": 10.8}, "nuclear_stopping": {"Xe on Hf": {"energy_in_the_laboratory_eV": 1736, "eV_Å²": {"r²SCAN": 1790.0, "ZBL": 1930.0}}, "Hf on Xe": {"energy_in_the_laboratory_eV": 2359, "eV_Å²": {"r²SCAN": 2430.0, "ZBL": 2620.0}}}}, {"energy_eV": 3000, "area_Å²": {"r²SCAN": 1.18, "LDA": 1.18, "PBE0": 1.18, "ωB97M-V": 1.18, "Hartree–Fock": 1.19, "ZBL": 1.29, "Kr–C": 1.16, "Molière": 1.37}, "formulas'_errors_in_%_of_r²SCAN's_area": {"ZBL": 8.7, "Kr–C": -2.3, "Molière": 15.7}, "nuclear_stopping": {"Xe on Hf": {"energy_in_the_laboratory_eV": 5207, "eV_Å²": {"r²SCAN": 3010.0, "ZBL": 3270.0}}, "Hf on Xe": {"energy_in_the_laboratory_eV": 7078, "eV_Å²": {"r²SCAN": 4090.0, "ZBL": 4450.0}}}}]}, "electronic_states": {"about": "In r²SCAN. The screening is the energy as a share of the bare nuclei's repulsion. The spin is the excess of electrons with one spin over those with the other, or 2S. Where S² is well over S(S + 1), the determinant mixes several spin states, and its spin needn't be the true ground state's. Other methods' spins are given where their lowest configuration's differs. A dipole is positive if the second atom's end is. The next configuration's energy is over the lowest's, and is given only where one that was run lies within 1 eV. It has to differ in its numbers of σ, π, δ or φ electrons, or of doubly filled orbitals.", "values": [{"distance_Å": 0.4, "screening": 0.0599, "electrons": "43 σ, 52 π, 24 δ, 7 φ", "spin": 2, "S²": 2.01, "highest_filled_level_eV": -5.0, "dipole_D": 1.08, "starts_tried": 15}, {"distance_Å": 0.45, "screening": 0.0464, "electrons": "44 σ, 52 π, 24 δ, 6 φ", "spin": 0, "S²": 1.0, "highest_filled_level_eV": -4.58, "dipole_D": 3.58, "spin_in_other_methods": {"LDA": 2, "PBE0": 2, "ωB97M-V": 2, "Hartree–Fock": 2, "MP2": 4}, "next_configuration_eV": 0.86, "starts_tried": 18}, {"distance_Å": 0.5, "screening": 0.0367, "electrons": "45 σ, 52 π, 24 δ, 5 φ", "spin": 2, "S²": 2.0, "highest_filled_level_eV": -4.96, "dipole_D": 2.43, "next_configuration_eV": 0.49, "starts_tried": 18}, {"distance_Å": 0.6, "screening": 0.0241, "electrons": "46 σ, 52 π, 24 δ, 4 φ", "spin": 0, "S²": 0.0, "highest_filled_level_eV": -4.41, "dipole_D": -2.59, "next_configuration_eV": 0.76, "starts_tried": 11}, {"distance_Å": 0.7, "screening": 0.016, "electrons": "46 σ, 52 π, 24 δ, 4 φ", "spin": 0, "S²": 0.0, "highest_filled_level_eV": -4.05, "dipole_D": -3.75, "starts_tried": 8}, {"distance_Å": 0.8, "screening": 0.0109, "electrons": "46 σ, 52 π, 24 δ, 4 φ", "spin": 0, "S²": 0.0, "highest_filled_level_eV": -3.91, "dipole_D": -4.15, "starts_tried": 8}, {"distance_Å": 0.9, "screening": 0.00762, "electrons": "46 σ, 52 π, 24 δ, 4 φ", "spin": 0, "S²": 0.0, "highest_filled_level_eV": -3.96, "dipole_D": -3.94, "starts_tried": 8}, {"distance_Å": 1.0, "screening": 0.00549, "electrons": "46 σ, 52 π, 24 δ, 4 φ", "spin": 0, "S²": 0.0, "highest_filled_level_eV": -4.15, "dipole_D": -3.17, "starts_tried": 9}, {"distance_Å": 1.1, "screening": 0.00401, "electrons": "46 σ, 52 π, 24 δ, 4 φ", "spin": 0, "S²": 0.0, "highest_filled_level_eV": -4.4, "dipole_D": -2.11, "starts_tried": 14}, {"distance_Å": 1.2, "screening": 0.00296, "electrons": "46 σ, 52 π, 24 δ, 4 φ", "spin": 0, "S²": 0.0, "highest_filled_level_eV": -3.71, "dipole_D": -1.29, "next_configuration_eV": 0.79, "starts_tried": 18}, {"distance_Å": 1.3, "screening": 0.00222, "electrons": "47 σ, 52 π, 23 δ, 4 φ", "spin": 2, "S²": 2.01, "highest_filled_level_eV": -3.46, "dipole_D": -1.03, "spin_in_other_methods": {"LDA": 0, "ωB97M-V": 0, "Hartree–Fock": 4, "MP2": 0, "CCSD(T)": 0}, "next_configuration_eV": 0.38, "starts_tried": 21}, {"distance_Å": 1.4, "screening": 0.00166, "electrons": "47 σ, 53 π, 22 δ, 4 φ", "spin": 4, "S²": 6.02, "highest_filled_level_eV": -3.23, "dipole_D": -0.4, "spin_in_other_methods": {"LDA": 2, "MP2": 2, "CCSD(T)": 2}, "next_configuration_eV": 0.02, "starts_tried": 30}, {"distance_Å": 1.5, "screening": 0.00123, "electrons": "48 σ, 52 π, 22 δ, 4 φ", "spin": 0, "S²": 1.01, "highest_filled_level_eV": -3.52, "dipole_D": 0.29, "spin_in_other_methods": {"LDA": 2, "PBE0": 2, "ωB97M-V": 2, "Hartree–Fock": 4, "MP2": 2, "CCSD(T)": 2}, "next_configuration_eV": 0.41, "starts_tried": 21}, {"distance_Å": 1.6, "screening": 0.00092, "electrons": "48 σ, 52 π, 22 δ, 4 φ", "spin": 0, "S²": 1.01, "highest_filled_level_eV": -3.1, "dipole_D": 0.05, "spin_in_other_methods": {"LDA": 2, "PBE0": 2, "ωB97M-V": 2, "Hartree–Fock": 4, "MP2": 2, "CCSD(T)": 2}, "next_configuration_eV": 0.35, "starts_tried": 17}, {"distance_Å": 1.8, "screening": 0.000512, "electrons": "48 σ, 53 π, 21 δ, 4 φ", "spin": 2, "S²": 2.32, "highest_filled_level_eV": -2.98, "dipole_D": -0.98, "next_configuration_eV": 0.07, "starts_tried": 21}, {"distance_Å": 2.0, "screening": 0.000279, "electrons": "48 σ, 53 π, 21 δ, 4 φ", "spin": 2, "S²": 2.27, "highest_filled_level_eV": -3.05, "dipole_D": -1.69, "next_configuration_eV": 0.27, "starts_tried": 23}, {"distance_Å": 2.2, "screening": 0.000151, "electrons": "48 σ, 53 π, 21 δ, 4 φ", "spin": 2, "S²": 2.26, "highest_filled_level_eV": -2.97, "dipole_D": -2.44, "next_configuration_eV": 0.1, "starts_tried": 22}, {"distance_Å": 2.4, "screening": 8.28e-05, "electrons": "48 σ, 53 π, 21 δ, 4 φ", "spin": 2, "S²": 2.25, "highest_filled_level_eV": -2.99, "dipole_D": -3.0, "next_configuration_eV": 0.0, "starts_tried": 21}, {"distance_Å": 2.6, "screening": 4.42e-05, "electrons": "48 σ, 54 π, 20 δ, 4 φ", "spin": 2, "S²": 2.1, "highest_filled_level_eV": -3.42, "dipole_D": -2.57, "next_configuration_eV": 0.05, "starts_tried": 21}, {"distance_Å": 2.8, "screening": 2.39e-05, "electrons": "48 σ, 54 π, 20 δ, 4 φ", "spin": 2, "S²": 2.11, "highest_filled_level_eV": -3.47, "dipole_D": -2.37, "next_configuration_eV": 0.07, "starts_tried": 21}, {"distance_Å": 3.0, "screening": 1.33e-05, "electrons": "48 σ, 54 π, 20 δ, 4 φ", "spin": 2, "S²": 2.12, "highest_filled_level_eV": -3.51, "dipole_D": -2.04, "next_configuration_eV": 0.08, "starts_tried": 21}, {"distance_Å": 3.25, "screening": 6.73e-06, "electrons": "48 σ, 54 π, 20 δ, 4 φ", "spin": 2, "S²": 2.12, "highest_filled_level_eV": -3.55, "dipole_D": -1.56, "next_configuration_eV": 0.05, "starts_tried": 21}, {"distance_Å": 3.5, "screening": 3.82e-06, "electrons": "48 σ, 54 π, 20 δ, 4 φ", "spin": 2, "S²": 2.13, "highest_filled_level_eV": -3.59, "dipole_D": -1.11, "next_configuration_eV": 0.02, "starts_tried": 20}]}, "convergence_with_the_basis": [{"distance_Å": 0.6, "r²SCAN_eV": {"double_zeta": 2272.4, "triple_zeta": 2245.0, "quadruple_zeta": 2233.4}, "triple_over_quadruple_in_%": 0.5}, {"distance_Å": 1.0, "r²SCAN_eV": {"double_zeta": 314.4, "triple_zeta": 307.4, "quadruple_zeta": 304.8}, "triple_over_quadruple_in_%": 0.8}, {"distance_Å": 1.6, "r²SCAN_eV": {"double_zeta": 32.61, "triple_zeta": 32.18, "quadruple_zeta": 31.74}, "triple_over_quadruple_in_%": 1.4}, {"distance_Å": 2.2, "r²SCAN_eV": {"double_zeta": 3.904, "triple_zeta": 3.855, "quadruple_zeta": 3.817}, "triple_over_quadruple_in_%": 1.0}], "against_VASP": {"about": "How close VASP's PAW files can come. These are other runs than those above: r²SCAN without spin and with Fermi smearing of 0.3 eV, for the pair and its atoms, so that both codes treat spin and occupations alike. The values are free energies. VASP had its PBE-made files, a cubic box of 11 Å and the stated cutoff. Its error is against PySCF with all electrons, and includes those of its frozen cores, its overlapping spheres, its cutoff and its box, and that of PySCF's basis. The box's reached 3.5% in tests with Cs, at 3 eV. VASP's error is given as a percentage only where the all-electron repulsion is over 3 eV. A null is a run that didn't converge or finish, as VASP's may not where its spheres overlap far.", "values": [{"distance_Å": 1.1, "all_electrons_eV": 203.7, "VASP_eV": {"Xe and Hf at 400 eV": 115.9, "Xe and Hf_pv at 400 eV": 186.2, "Xe_sv_GW and Hf_sv_GW at 900 eV": 213.6}, "error_in_%": {"Xe and Hf at 400 eV": -43.1, "Xe and Hf_pv at 400 eV": -8.6, "Xe_sv_GW and Hf_sv_GW at 900 eV": 4.9}}, {"distance_Å": 1.2, "all_electrons_eV": 137.7, "VASP_eV": {"Xe and Hf at 400 eV": 92.96, "Xe and Hf_pv at 400 eV": 134.5, "Xe_sv_GW and Hf_sv_GW at 900 eV": 144.0}, "error_in_%": {"Xe and Hf at 400 eV": -32.5, "Xe and Hf_pv at 400 eV": -2.3, "Xe_sv_GW and Hf_sv_GW at 900 eV": 4.6}}, {"distance_Å": 1.3, "all_electrons_eV": 95.06, "VASP_eV": {"Xe and Hf at 400 eV": 73.0, "Xe and Hf_pv at 400 eV": 96.92, "Xe_sv_GW and Hf_sv_GW at 900 eV": 99.43}, "error_in_%": {"Xe and Hf at 400 eV": -23.2, "Xe and Hf_pv at 400 eV": 2.0, "Xe_sv_GW and Hf_sv_GW at 900 eV": 4.6}}, {"distance_Å": 1.4, "all_electrons_eV": 66.15, "VASP_eV": {"Xe and Hf at 400 eV": 55.67, "Xe and Hf_pv at 400 eV": 69.17, "Xe_sv_GW and Hf_sv_GW at 900 eV": 69.26}, "error_in_%": {"Xe and Hf at 400 eV": -15.8, "Xe and Hf_pv at 400 eV": 4.6, "Xe_sv_GW and Hf_sv_GW at 900 eV": 4.7}}, {"distance_Å": 1.5, "all_electrons_eV": 45.89, "VASP_eV": {"Xe and Hf at 400 eV": 41.76, "Xe and Hf_pv at 400 eV": 48.95, "Xe_sv_GW and Hf_sv_GW at 900 eV": 47.88}, "error_in_%": {"Xe and Hf at 400 eV": -9.0, "Xe and Hf_pv at 400 eV": 6.7, "Xe_sv_GW and Hf_sv_GW at 900 eV": 4.3}}, {"distance_Å": 1.6, "all_electrons_eV": 31.93, "VASP_eV": {"Xe and Hf at 400 eV": 30.85, "Xe and Hf_pv at 400 eV": 34.44, "Xe_sv_GW and Hf_sv_GW at 900 eV": 33.03}, "error_in_%": {"Xe and Hf at 400 eV": -3.4, "Xe and Hf_pv at 400 eV": 7.8, "Xe_sv_GW and Hf_sv_GW at 900 eV": 3.4}}, {"distance_Å": 1.8, "all_electrons_eV": 15.51, "VASP_eV": {"Xe and Hf at 400 eV": 15.98, "Xe and Hf_pv at 400 eV": 16.73, "Xe_sv_GW and Hf_sv_GW at 900 eV": 15.74}, "error_in_%": {"Xe and Hf at 400 eV": 3.1, "Xe and Hf_pv at 400 eV": 7.9, "Xe_sv_GW and Hf_sv_GW at 900 eV": 1.5}}, {"distance_Å": 2.0, "all_electrons_eV": 7.462, "VASP_eV": {"Xe and Hf at 400 eV": 7.825, "Xe and Hf_pv at 400 eV": 7.981, "Xe_sv_GW and Hf_sv_GW at 900 eV": 7.46}, "error_in_%": {"Xe and Hf at 400 eV": 4.9, "Xe and Hf_pv at 400 eV": 7.0, "Xe_sv_GW and Hf_sv_GW at 900 eV": 0.0}}, {"distance_Å": 2.2, "all_electrons_eV": 3.548, "VASP_eV": {"Xe and Hf at 400 eV": 3.724, "Xe and Hf_pv at 400 eV": 3.771, "Xe_sv_GW and Hf_sv_GW at 900 eV": 3.495}, "error_in_%": {"Xe and Hf at 400 eV": 5.0, "Xe and Hf_pv at 400 eV": 6.3, "Xe_sv_GW and Hf_sv_GW at 900 eV": -1.5}}, {"distance_Å": 2.4, "all_electrons_eV": 1.68, "VASP_eV": {"Xe and Hf at 400 eV": 1.764, "Xe and Hf_pv at 400 eV": 1.782, "Xe_sv_GW and Hf_sv_GW at 900 eV": 1.626}}]}, "notes_on_the_results": {"doubts": ["CCSD(T) gave no result at 0.45 Å, as it or its Hartree–Fock run didn't converge, or its frozen orbitals had no gap above them in the smaller basis."]}, "run_times": ["a free atom's levels in PySCF, in r²SCAN and then Hartree–Fock, to choose its frozen core, 2 runs (1 atoms): 4 to 20 s each on 16 vCPUs (AMD EPYC).", "all-electron runs of a free atom in PySCF: a search of its configurations in r²SCAN, and then LDA, PBE0, ωB97M-V, Hartree–Fock, MP2 and CCSD(T), 2 runs (1 atoms): 23 to 657 s each on 16 vCPUs (AMD EPYC).", "all-electron runs of the pair at each distance in PySCF: a search of its configurations in r²SCAN, and then LDA, PBE0, ωB97M-V, Hartree–Fock, MP2 and CCSD(T) (2 atoms): 15,001 s on 32 vCPUs (Intel Xeon).", "a search of the pair's configurations, in all-electron Hartree–Fock in PySCF (2 atoms): 8,895 s on 32 vCPUs (AMD EPYC).", "all-electron runs of a free atom in PySCF, from each high-spin filling of its s and d orbitals: r²SCAN, LDA, PBE0, ωB97M-V, Hartree–Fock, MP2 and CCSD(T) (1 atoms): 282 s on 16 vCPUs (AMD EPYC).", "all-electron r²SCAN single points without spin in PySCF, of the pair and its atoms (2 atoms): 521 s on 16 vCPUs (AMD EPYC)."]}